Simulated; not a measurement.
{"formula": "Tl2Ta2(HP5O16)(PO4)2", "space_group": "P2_1/m", "property": "effective masses", "method": {"name": "r²SCAN without spin–orbit coupling or phonons, as the bare bands' conductivity masses, averaged over each edge's carriers at 300 K", "program": "The DFT code and BoltzTraP2 26.3.1", "known_error": "We have no test on bands as narrow as its holes', whose masses depend strongly on the functional, and whose real carriers often hop as small polarons, while in our tests the electrons' masses of 12 semiconductors were 8% off HSE06's."}, "notes": ["A carrier's mass is the harmonic mean over directions.", "The distance to the next band is the least at one k-point, among the states within 0.1 eV of the edge.", "Spin–orbit coupling on its heavy atoms can change the masses markedly.", "Values are capped at 50 mₑ. A heavier mass is only rough, and the interpolation's noise can make it far too light.", "Coordinates of k are in the reciprocal axes of the conventional cell.", "The remaining notes are on the crystal's structure and ground state.", "In a wide-gap oxide of Ti, V, Nb, Ta, Mo or W, the gap in r²SCAN is typically 0 to 15% below the measured edge of absorption, by our tests."], "values": {"electron_mass_mₑ": 2.3, "electron_masses_by_direction_mₑ": {"along a": 0.8, "along b": 49, "normal to the ab plane": "over 50"}, "electron_density_of_states_mass_mₑ": 5.8, "effective_density_of_conduction_states_at_300_K_per_cm3": 3.5e+20, "conduction_bottom_at": "Γ", "distance_to_the_next_conduction_band_eV": 0.0, "hole_mass_mₑ": 5.8, "hole_masses_by_direction_mₑ": {"along a": 4.1, "along b": 4.2, "normal to the ab plane": 29}, "hole_density_of_states_mass_mₑ": 5.4, "effective_density_of_valence_states_at_300_K_per_cm3": 3.1e+20, "valence_top_at": "near k = (0.4, 0, −0.09)", "distance_to_the_next_valence_band_eV": 0.0}, "structure": {"cell": {"a": 5.158, "b": 18.541, "c": 10.834, "beta": 95.78}, "sites": [["Tl", "2e", 0.1781, 0.25, 0.225], ["Tl", "2e", 0.7328, 0.25, 0.4788], ["Ta", "4f", 0.1943, 0.5237, 0.3043], ["H", "2e", 0.1789, 0.25, 0.7724], ["P", "2e", 0.6138, 0.25, 0.8297], ["P", "4f", 0.175, 0.6262, 0.0346], ["P", "4f", 0.2672, 0.0978, 0.5441], ["P", "4f", 0.3368, 0.5849, 0.7985], ["O", "2e", 0.3571, 0.25, 0.745], ["O", "2e", 0.8457, 0.25, 0.7608], ["O", "4f", 0.0203, 0.0936, 0.6151], ["O", "4f", 0.0624, 0.1598, 0.0243], ["O", "4f", 0.1155, 0.5343, 0.7451], ["O", "4f", 0.1459, 0.578, 0.1466], ["O", "4f", 0.2512, 0.0303, 0.4574], ["O", "4f", 0.2926, 0.1662, 0.4773], ["O", "4f", 0.3123, 0.6604, 0.7568], ["O", "4f", 0.3292, 0.5774, 0.9467], ["O", "4f", 0.3998, 0.6831, 0.0801], ["O", "4f", 0.4065, 0.0469, 0.2215], ["O", "4f", 0.4995, 0.0818, 0.6442]], "relaxed_in": "r²SCAN", "starting_structure": "a calculated one from the Materials Project"}, "ground_state": {"method": "r²SCAN", "program": "dft", "energy_above_hull_meV_per_atom": 0, "magnetic_order": "none"}, "notes_on_the_results": {"notes": ["Electrons, whose edge lies at Γ: 0.80 mₑ along a, 48.9 along b and over 150 normal to the ab plane, with a harmonic mean of 2.34. Their density-of-states mass, with all bands and valleys, is 5.77 mₑ. At the edge's own wavevector, the next band lies 0.02 eV higher. Among the states within 0.1 eV of the edge, that vertical distance falls to zero."]}, "run_times": {"this_property": ["r²SCAN single point with band energies, 6 runs (72 atoms, 10 k-points): from 16 s (bands at 1 k-point) to 3.5 min (bands at 320 k-points) on 16 vCPUs (AMD EPYC), summing to 11 min.", "BoltzTraP2, band interpolation and Boltzmann transport (72 atoms, 14 bands, 410 irreducible k-points): 4 s on 4 vCPUs (AMD EPYC).", "Together these used 2.9 vCPU-hours."]}}